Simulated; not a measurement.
{"formula": "RbH2PO4", "space_group": "P2_1/c", "property": "elastic stiffness", "method": {"name": "r²SCAN, from the stresses under strains of about 1% with the atoms relaxed, at 0 K", "program": "dft", "known_error": "In our tests of r²SCAN on semiconductors and insulators without moments, the bulk modulus was typically 6% from the measured one (167 crystals), and the shear modulus 4%, mostly too high (57)."}, "notes": ["The constants are the independent ones, in Voigt's notation, with x along a and y in the plane of a and b.", "The first three moduli are a polycrystal's, as Hill's means of Reuss's and Voigt's bounds, and they give the sound speeds and the Debye temperature. The hydrostatic bulk modulus is a single crystal's, in the limit of zero pressure. The minimum conductivity is Cahill's estimate of what vibrations alone would carry in the same solid fully disordered, at high temperature, and isn't the crystal's.", "An elastically stable crystal can still have unstable vibrations.", "The remaining notes are on the crystal's structure and ground state.", "The gap in r²SCAN is typically 20 to 30% too narrow, by our tests."], "caution": "The crystal's structure or ground state is in some doubt; see the notes after the results.", "structure": {"cell": {"a": 7.604, "b": 6.19, "c": 9.521, "beta": 108.13}, "sites": [["Rb", "4e", 0.2694, 0.2351, 0.2905], ["H", "2a", 0, 0, 0], ["H", "2c", 0, 0, 0.5], ["H", "4e", 0.3567, 0.7264, 0.3335], ["P", "4e", 0.2365, 0.7458, 0.0188], ["O", "4e", 0.0821, 0.5923, 0.9289], ["O", "4e", 0.1601, 0.5211, 0.5084], ["O", "4e", 0.3254, 0.6689, 0.1751], ["O", "4e", 0.3943, 0.7439, 0.9439]], "relaxed_in": "r²SCAN", "starting_structure": "a calculated one from the Materials Project"}, "values": {"bulk_modulus_GPa": 26.4, "shear_modulus_GPa": 10.8, "young_modulus_GPa": 28.6, "poisson_ratio": 0.32, "elastically_stable": true, "elastic_constants_GPa": {"C11": 34.8, "C12": 15.5, "C13": 19.0, "C22": 33.5, "C23": 23.8, "C33": 68.3, "C44": 8.5, "C55": 11.8, "C66": 14.6, "C15": 5.8, "C25": -4.8, "C35": -6.1, "C46": -1.8}, "density_g_per_cm3": 2.85, "hydrostatic_bulk_modulus_GPa": 24.6, "bulk_modulus_bounds_GPa": [24.6, 28.1], "shear_modulus_bounds_GPa": [9.5, 12.2], "universal_anisotropy_index": 1.6, "bulk_over_shear_modulus": 2.43, "young_moduli_along_x_y_z_GPa": [19.9, 19.9, 46.2], "linear_compressibilities_along_x_y_z_per_TPa": [18.6, 19.3, 2.75], "longitudinal_sound_speed_km_per_s": 3.79, "transverse_sound_speed_km_per_s": 1.95, "mean_sound_speed_km_per_s": 2.18, "debye_temperature_K": 274, "minimum_lattice_thermal_conductivity_W_per_m_K": 0.76}, "measured": ["Measured on RbH2PO4 (tetragonal, I-42d): density 2.8 g/cm³ (single crystal, 298 K).", "Measured on RbH2PO4 (I-42d): density 2.805 g/cm³ (single crystal)."], "ground_state": {"method": "r²SCAN", "program": "dft", "energy_above_hull_meV_per_atom": 9, "magnetic_order": "none"}, "notes_on_the_results": {"notes": ["The remaining notes are on the crystal's structure and ground state.", "The crystal lies 9 meV per atom above another structure of this formula, one from the Materials Project in space group Fdd2."]}, "run_times": {"this_property": ["r²SCAN relaxation in a fixed cell for the elastic constants, 9 runs (32 atoms, 48 k-points): from 9 s (2 steps) to 43 s (7 steps) on 16 vCPUs, summing to 3.6 min."]}}